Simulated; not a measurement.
{"formula": "La7Pd2S2", "space_group": "Imm2", "property": "relaxed structure and formation energy", "method": {"name": "r²SCAN", "program": "dft", "known_error": "On alloys and other crystals with few anions or none in our tests, it missed measured formation enthalpies by 0.05 eV per atom and volumes by 1.5% on average. Its competing phases and elements may have used any of our builds. Put on one zero, their energies agreed within 0.13 meV per atom in nine of ten, but about one magnetic run in fifty ended in another state."}, "notes": ["The hull is built from a list of measured and predicted phases of these elements, in the same method. Most of those were relaxed by a learned potential and then loosely by DFT, which in a few left the potential's cell as it was.", "In our tests the cohesive energies of 22 transition metals missed by 0.4 eV per atom on average, and a compound carries its elements' errors in proportion.", "The states at the Fermi level are averaged over about 0.1 eV.", "A label such as La1 counts that element's sites, in the structure's order.", "Our list of phases has no other structure of this formula, so none was compared."], "caution": "Some of these results are doubtful; see the notes after them.", "values": {"formation_energy_eV_per_atom": -1.082, "energy_above_hull_meV_per_atom": 127, "cohesive_energy_eV_per_atom": 4.87, "band_gap_eV": 0.0, "states_at_fermi_level_per_eV_per_atom": 0.64, "unenhanced_sommerfeld_coefficient_mJ_per_K2_per_mol_of_atoms": 1.52, "density_g_per_cm3": 6.58, "volume_Å3_per_atom": 28.67, "magnetic_order": "antiferromagnetic", "kind_of_order_is_decided_in_this_method": true, "net_moment_μB_per_formula_unit": 0.0, "dimensions_of_bonding": 3, "is_polar": true, "nearest_neighbours_Å": {"La–Pd": 2.93, "La–S": 2.96}, "neighbours": {"La1": "3 S (2 at 3.07 and 1 at 3.09 Å) and 8 La (4 at 3.70 and 4 at 3.93 Å)", "La2": "2 Pd at 3.10 Å, 3 S (2 at 3.12 and 1 at 3.23 Å) and 6 La at 3.55 to 3.85 Å", "La3": "3 Pd (2 at 2.93 and 1 at 3.18 Å), 1 S at 3.24 Å and 8 La at 3.69 to 3.85 Å", "La4": "2 S at 2.96 Å, 3 Pd (2 at 3.22 and 1 at 3.72 Å) and 7 La at 3.69 to 3.93 Å", "Pd": "8 La (7 at 2.93 to 3.22 and 1 at 3.72 Å)", "S1": "7 La (4 at 2.96, 1 at 3.09 and 2 at 3.23 Å)", "S2": "8 La (2 at 3.07, 4 at 3.12 and 2 at 3.24 Å)"}, "lowest_mixture_of_other_formulas": [{"formula": "La7Pd3", "space_group": "P6_3mc", "share_of_atoms": 0.606, "formation_energy_eV_per_atom": -0.534, "structure_is_from": "the Materials Project"}, {"formula": "LaS", "space_group": "Fm-3m", "share_of_atoms": 0.364, "formation_energy_eV_per_atom": -2.435, "structure_is_from": "the Materials Project"}, {"formula": "La", "share_of_atoms": 0.03}], "energy_above_that_mixture_meV_per_atom": 127}, "structure": {"cell": {"a": 4.048, "b": 16.12, "c": 9.667}, "sites": [["La", "2a", 0, 0, 0], ["La", "4d", 0, 0.1102, 0.4013], ["La", "4d", 0, 0.3172, 0.5997], ["La", "4d", 0, 0.3692, 0.2284], ["Pd", "4d", 0, 0.2441, 0.9056], ["S", "2a", 0, 0, 0.6808], ["S", "2b", 0, 0.5, 0.7382]], "relaxed_in": "r²SCAN", "before_relaxation": {"source": "a guess, made by putting other elements into a structure that a learned potential had relaxed, and scaling its cell", "space_group": "Imm2", "cell": {"a": 3.991, "b": 15.836, "c": 9.775}, "sites": [["La", "2a", 0, 0, 0], ["La", "4d", 0, 0.1271, 0.415], ["La", "4d", 0, 0.3163, 0.6207], ["La", "4d", 0, 0.3581, 0.2622], ["Pd", "4d", 0, 0.2374, 0.9256], ["S", "2a", 0, 0, 0.6624], ["S", "2b", 0, 0.5, 0.7606]]}}, "notes_on_the_results": {"notes": ["DFT reaches this structure both by itself and after a learned potential has taken the relaxation's first steps. No distortion of lower symmetry was looked for, except any that an order of spins or orbitals brings, so the crystal may be unstable against one.", "Through its 1 to 3 S, each La shares a face with 0 to 1 La, edges with 0 to 2 La, and corners with 7 to 16 La (La–S–La 72 to 162°). That count leaves out Pd.", "The formation energy is relative to double hcp La, fcc Pd (ferromagnetic in r²SCAN, unlike the real metal; the moments lower that metal by about 10 meV per Pd atom) and orthorhombic S₈.", "DFT often gives a metal weak moments that the real one lacks, so this one's may not be real.", "In its magnetic order, a distortion shifts atoms by up to 0.06 Å, which is averaged out in the structure that is given."]}, "run_times": {"relaxation_and_ground_state": ["The learned potential PET-MAD, first guess at the structure, which DFT may not use (11 atoms): 11 s on 4 vCPUs (AMD EPYC).", "r²SCAN single point, 4 runs (11 atoms): from 22 s (135 k-points, light settings) to 80 s (40 k-points, spin-polarised) on 4 vCPUs (AMD EPYC), summing to 4.2 min.", "r²SCAN single point, 9 runs (spin-polarised): from 27 s (11 atoms, 144 k-points, light settings) to 6.0 min (44 atoms, 40 k-points, light settings) on 16 vCPUs, summing to 19 min.", "r²SCAN relaxation, 5 runs (spin-polarised): from 62 s (11 atoms, 81 k-points, 7 steps) to 15 min (44 atoms, 40 k-points, 6 steps) on 16 vCPUs (AMD EPYC), summing to 30 min.", "r²SCAN relaxation, with its SCF unconverged (44 atoms, 90 k-points, spin-polarised): 43 min on 16 vCPUs (AMD EPYC).", "r²SCAN relaxation (44 atoms, 90 k-points, spin-polarised, 4 steps): 2.4 h on 32 vCPUs (AMD EPYC).", "r²SCAN single point with band energies (44 atoms, 90 k-points, bands at 88 k-points, spin-polarised): 15 min on 16 vCPUs (AMD EPYC).", "Together these used 107 vCPU-hours."]}}